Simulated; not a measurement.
{"step": "N2H4* → NH2NH* + H*", "covered_by": "(MeCp)*, 3 in the cell, or 1.9 a nm²", "abbreviations": {"MeCp": "methylcyclopentadienyl, C6H7"}, "face": "Ru(0001)", "about": "Part of a network of reactions for the thermal atomic layer deposition of Ru on itself. The slab was cut from the crystal at rev-vdW-DF2's lattice (a = 2.711, c = 4.276 Å), and is 6.4 Å thick, with its lowest 50% of atoms held. In rev-vdW-DF2's tests of this slab with Cl, CO and an adatom, a finer k-mesh than the energies' moved an energy of adsorption by up to 0.01 eV (0.5%), a wider cell (where the site was the same) by 0.01 eV (0.6%), and more held layers by 0.07 eV (3.3%), where the percentages are of those energies' mean size.", "method": "Plane-wave PAW DFT in our DFT code. rev-vdW-DF2 made the structures and vibrations, from starts that learned potentials proposed, and r²SCAN+rVV10, optB88-vdW and RPBE are single points on those structures. optB88-vdW is close kin to rev-vdW-DF2, so their agreement shows little. RPBE has no dispersion, so it binds large fragments too weakly, to the slab and to each other. A star marks what is adsorbed. Energies are electronic, with no zero-point energy unless they say so. PET-MAD ran with D3 dispersion. The slab is Ru100, with its lowest 50 atoms held, in a cell of 1.59 nm² by 22.5 Å, with a dipole correction. Its k-mesh is 2×2 shifted for structures and 3×3 shifted for energies, which are extrapolated from a Gaussian smearing of 0.2 eV. Each energy had a search for lower electronic states. rev-vdW-DF2's also tested for a magnet, and the other methods have spin only where it found one. In a bond or a structure the slab's atoms are marked (s) and the layer's (l), and z is from the slab's highest atom under the layer alone. Atoms count as bonded within 1.22 times the sum of their covalent radii plus 0.1 Å, and hollows of different stacking aren't told apart. Wavenumbers are with the slab held still, so by the reduced mass the stretch of a bond to one of its atoms is too low, by up to about half where that atom is much the lighter. The layer is held still too, so the stretch of a heavy atom's bond to one of its light atoms can be several times too low. The layer's copies are spectators, and whatever the equation names is added to them. Every structure has that same count, which stay whole on the slab but are arranged anew, and its energy is taken against the layer alone, as its own search arranged it, which needn't be the lowest way. What is added can squeeze the spectators into the rest of a small cell, which can cost more than on a wide face at this coverage. Only a metal atom that is added, bare or in a complex, may bond to spectators, and not if one of its ligands is their like. Any other bond to one counts as another species, and so as another step. Whether such a layer would form, or last at a process's temperature, isn't tested here. Each reactant and product is at its lowest found, in a cell of its own with the whole layer.", "the_layer_alone_in_rev-vdW-DF2": {"copies_by_their_bonds": {"C to 1 Ru (×5)": 2, "C to 1 Ru (×4); C to 2 Ru": 1}}, "search": "The learned potential PET-MAD began 18 scans and 40 guesses with the bonds half made, tried tops in 64 further arrangements of the spectators, and refined the lowest. DFT tried 3 of its lowest paths, and a lower one may exist. Moves between sites, of the spectators too, are taken to be faster than the step.", "known_errors": ["Against 15 barriers of small molecules on Ru, Rh, Ir and NiAl, derived from measurements (three are those of functionals that match molecular beams, one of them RPBE), the mean absolute error was 0.41 eV (46% of the mean size) in rev-vdW-DF2, 0.50 (55%) in r²SCAN+rVV10, 0.35 (39%) in optB88-vdW and 0.16 (18%) in RPBE. On average rev-vdW-DF2 put the 7 from the gas 0.56 eV (77%) too low, the 5 splittings on the surface 0.29 eV (31%) too low and the 3 recombinations 0.28 eV (22%) too high. In rev-vdW-DF2, 29 differences between them of over 0.2 eV (0.87 on average) were 58% off, and 86% had the right sign. So rev-vdW-DF2 missed our pass mark (0.2 eV and 25%, with differences under 50% off and 85% right in sign). RPBE met it. Trends between faces are barely tested. No measured case had a halogen, a precursor or a large ligand, or was on Mo or a silicide.", "That check is of clean faces. Among spectators only two values were checked, water's binding among O on Ru and CO's barrier to burning among O on Rh (with 0.44 of a layer, against the measured 0.5), and the mean absolute error was 0.18 eV (20% of the mean size) in rev-vdW-DF2, 0.33 (37%) in r²SCAN+rVV10, 0.18 (21%) in optB88-vdW and 0.27 (30%) in RPBE. These are too few for a pass.", "A lower arrangement may exist. A fragment that is no step's reactant has seldom had such a start.", "Of 161 random states and tops on covered faces, a search twice as long from another seed found one lower by over 0.1 eV for 29 (18%), by 1.12 eV at most, and only a higher one for 25. It found one for 1 of the 2 that had none.", "In 14 random cases with no spin in the narrower cells, VASP's r²SCAN+rVV10 gave the saddles' heights over their two ends within 0.008 eV of this program's on average (1.0% of their mean size), and 0.04 eV at worst."], "outcome": "The top is a saddle that was converged on DFT's forces, with a negative curvature along its mode. DFT relaxations from its two sides gave the structures before and after it. Those could stop at 0.05 eV/Å, so either may be a shelf and no true minimum.", "top_above_the_reactants_eV": {"covered": {"rev-vdW-DF2": 0.65, "r²SCAN+rVV10": 0.67, "optB88-vdW": 0.74}, "clean": {"rev-vdW-DF2": 0.86, "r²SCAN+rVV10": 0.93, "optB88-vdW": 0.9, "RPBE": 0.92}}, "top_above_the_free_molecule_eV": {"covered": {"rev-vdW-DF2": -0.48, "r²SCAN+rVV10": -0.57, "optB88-vdW": -0.4, "RPBE": 0.56, "range": "1.13 eV, 225% of their mean size (0.17 eV without RPBE)", "signs": "differ, but only by RPBE's"}, "clean": {"rev-vdW-DF2": -0.87, "r²SCAN+rVV10": -0.98, "optB88-vdW": -0.78, "RPBE": 0.13}}, "top_above_the_products_eV": {"covered": {"rev-vdW-DF2": 1.65, "r²SCAN+rVV10": 1.79, "optB88-vdW": 1.6, "RPBE": 1.42, "range": "0.37 eV, 23% of their mean size (0.19 eV without RPBE)"}, "clean": {"rev-vdW-DF2": 1.6, "r²SCAN+rVV10": 1.74, "optB88-vdW": 1.58, "RPBE": 1.53}}, "reaction_energy_eV": {"covered": {"rev-vdW-DF2": -0.99, "r²SCAN+rVV10": -1.12, "optB88-vdW": -0.85, "signs": "agree"}, "clean": {"rev-vdW-DF2": -0.74, "r²SCAN+rVV10": -0.81, "optB88-vdW": -0.68, "RPBE": -0.61}}, "rise_of_the_top_from_the_clean_face_eV": {"rev-vdW-DF2": 0.4, "r²SCAN+rVV10": 0.41, "optB88-vdW": 0.37, "RPBE": 0.42, "range": "0.05 eV, 12% of their mean size (0.04 eV without RPBE)", "signs": "agree"}, "rates": {"about": "By transition-state theory, at kT/h over the highest in free energy of the top and the two sides, with no tunnelling, diffusion or count of equivalent paths. Where two fragments meet, a constant is per site, and is to be multiplied by both coverages. The adsorbate's atoms vibrate harmonically on a rigid slab, with imaginary modes and those under 50 cm⁻¹ raised to that, which understates the entropy of what is loosely bound. They leave out the layer's own vibrations and the entropy of its arrangements.", "°C": [200, 300, 400], "forward": {"rev-vdW-DF2_zero_point_change_to_the_top_eV": -0.26, "rev-vdW-DF2_prefactor_over_the_top_at_300_°C_per_s": "1.9e+12", "log10_rate_constant_per_s": {"rev-vdW-DF2": [8.0, 8.8, 9.4], "r²SCAN+rVV10": [7.8, 8.6, 9.3], "optB88-vdW": [7.0, 8.0, 8.7], "RPBE": [5.3, 6.6, 7.5], "range": [2.7, 2.2, 1.9], "range_without_RPBE": [1.0, 0.8, 0.7]}}, "backward": {"rev-vdW-DF2_zero_point_change_to_the_top_eV": -0.12, "rev-vdW-DF2_prefactor_over_the_top_at_300_°C_per_s": "5.7e+13", "log10_rate_constant_per_s": {"rev-vdW-DF2": [-2.6, 0.3, 2.4], "r²SCAN+rVV10": [-4.1, -0.9, 1.4], "optB88-vdW": [-2.1, 0.8, 2.8], "RPBE": [-0.2, 2.4, 4.2], "range": [3.9, 3.3, 2.8], "range_without_RPBE": [2.0, 1.7, 1.4]}}, "from_the_gas": {"about": "Of an ideal gas that is trapped at every collision, and then either leaves or takes this step, on 15 sites a nm². It assumes a free way to where the path begins, which may be a ready hole in the layer, so the real chance may be orders of magnitude lower.", "collisions_per_site_and_s_at_10_Pa": [14000.0, 13000.0, 12000.0], "log10_chance_per_collision_if_the_way_in_is_free": {"rev-vdW-DF2": [0.0, 0.0, 0.0], "r²SCAN+rVV10": [0.0, 0.0, 0.0], "optB88-vdW": [0.0, 0.0, -0.1], "RPBE": [-8.0, -7.2, -6.5], "range": [8.0, 7.2, 6.5], "range_without_RPBE": [0.0, 0.0, 0.1]}}}, "in_rev-vdW-DF2": {"apart": {"N2H4*": "N to 1 Ru", "H*": "H to 3 Ru", "NH2NH*": "N to 2 Ru; N to 1 Ru"}, "along_the_path": {"before": {"eV_against_the_top_on_the_structures_mesh": -0.71, "parting_N4–H6_Å": 1.03, "bonded": "N to 1 Ru (×2)"}, "top": {"eV_against_the_top_on_the_structures_mesh": 0.0, "parting_N4–H6_Å": 1.5, "bonded": "N to 1 Ru (×2); H to 1 Ru"}, "after": {"eV_against_the_top_on_the_structures_mesh": -1.45, "parting_N4–H6_Å": 2.85, "bonded": "N to 1 Ru; N to 2 Ru; H to 3 Ru"}}, "at_the_top": {"bonds_to_the_slab_Å": {"N1–Ru(s)": [2.21], "N4–Ru(s)": [2.11], "H6–Ru(s)": [1.91]}, "own_bonds_Å": {"N1–H2": 1.03, "N1–H3": 1.03, "N1–N4": 1.44, "N4–H5": 1.03}, "bader_charge_e": -0.24, "bader_charges_e": {"N1": -0.68, "H2": 0.36, "H3": 0.36, "N4": -0.68, "H5": 0.34, "H6": 0.06}, "work_function_eV": {"the_layer_alone": 3.84, "with_it": 3.47}, "wavenumbers_cm-1": "1233i 116 172 205 319 365 423 492 559 858 948 1017 1175 1269 1542 3250 3312 3338", "to_the_nearest_spectators_Å": ["H2–H(l) 2.61", "H2–H(l) 3.34", "H3–H(l) 3.42"], "structure_Å": "N1 0.00 0.00 2.02; H2 0.24 0.89 2.49; H3 0.45 -0.78 2.52; N4 -1.42 -0.18 1.91; H5 -1.92 -0.04 2.81; H6 -1.72 -1.48 1.24; Ru(s) 0.68 0.14 -0.07; Ru(s) -2.01 0.14 -0.09; Ru(s) -0.64 -2.27 -0.12; H(l) -1.56 2.77 2.24; H(l) 0.29 4.23 2.52; H(l) 3.86 -0.96 2.47"}}, "notes": ["Some of the clean face's values are from a cell of another width."], "doubts": ["The barrier to getting through the layer from the gas has no estimate here, and may be what limits this step."], "run_times": ["a search for a fragment's layers with the learned potential PET-MAD (217 atoms): 6,153 s on 16 vCPUs (AMD EPYC).", "anneals by molecular dynamics, and relaxations with a learned potential, and not DFT (139 atoms): 61 s on one shared H100.", "relaxations with a learned potential, and not DFT (139 atoms): 2 s on one shared H100.", "rev-vdW-DF2 relaxation of a slab in our DFT code, 4 runs (139 atoms): 289 to 749 s each on 16 vCPUs (AMD EPYC).", "rev-vdW-DF2 single point on a slab in our DFT code, with a search for lower electronic states, 4 runs (139 to 145 atoms): 71 to 1,580 s each on 16 vCPUs (AMD EPYC, Intel Xeon).", "a search for a fragment's poses with the learned potential PET-MAD (106 atoms): 143 s on 16 vCPUs (AMD EPYC).", "a search for a step's saddles with the learned potential PET-MAD, 2 runs (106 to 145 atoms): 1,406 to 1,766 s each on 16 vCPUs (Intel Xeon).", "a search for a fragment's poses among spectators with the learned potential PET-MAD (145 atoms): 520 s on 16 vCPUs (AMD EPYC).", "rev-vdW-DF2 search for a saddle and its ends in our DFT code, with the learned potential PET-MAD choosing the steps (145 atoms): 2,712 s on 16 vCPUs (Intel Xeon).", "r²SCAN+rVV10 single point on a slab in our DFT code, with a search for lower electronic states, 2 runs (139 to 145 atoms): 377 to 478 s each on 16 vCPUs (AMD EPYC, Intel Xeon).", "optB88-vdW single point on a slab in our DFT code, with a search for lower electronic states, 2 runs (139 to 145 atoms): 137 to 144 s each on 16 vCPUs (AMD EPYC, Intel Xeon).", "RPBE single point on a slab in our DFT code, with a search for lower electronic states, 2 runs (139 to 145 atoms): 64 to 83 s each on 16 vCPUs (AMD EPYC).", "rev-vdW-DF2 force constants of an adsorbate by finite differences in our DFT code (145 atoms): 1,291 s on 16 vCPUs (AMD EPYC)."]}